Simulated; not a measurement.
{"formula": "SrSbF5", "space_group": "P2_1/c", "property": "relaxed structure and formation energy", "method": {"name": "r²SCAN", "program": "dft", "known_error": "On oxides and halides in our tests, it missed measured formation enthalpies by 0.07 eV per atom and volumes by 1% on average. Its competing phases and elements may have used any of our builds. Put on one zero, their energies agreed within 0.13 meV per atom in nine of ten, but about one magnetic run in fifty ended in another state."}, "notes": ["The values with spin–orbit coupling rest on a further run, with no atom moved. All the others leave it out.", "The hull is built from a list of measured and predicted phases of these elements, in the same method. Most of those were relaxed by a learned potential and then loosely by DFT, which in a few left the potential's cell as it was.", "A label such as F1 counts that element's sites, in the structure's order.", "The formation energy is relative to fcc Sr (ferromagnetic in r²SCAN, unlike the real metal; the moments lower that metal by about 8 meV per Sr atom), rhombohedral Sb and F₂ molecules.", "The gap of a halide in r²SCAN is typically 25 to 35% too narrow, by our tests."], "caution": "Some of these results are doubtful; see the notes after them.", "values": {"formation_energy_eV_per_atom": -3.206, "energy_above_hull_meV_per_atom": 62, "cohesive_energy_eV_per_atom": 4.45, "band_gap_eV": 4.84, "gap_is_direct": true, "least_direct_gap_eV": 4.84, "density_g_per_cm3": 4.4, "volume_Å3_per_atom": 16.42, "magnetic_order": "none", "formation_energy_with_spin_orbit_eV_per_atom": -3.199, "band_gap_with_spin_orbit_eV": 4.81, "least_direct_gap_with_spin_orbit_eV": 4.81, "dimensions_of_bonding": 3, "is_polar": false, "nearest_neighbours_Å": {"Sb–F": 1.96, "Sr–F": 2.4}, "neighbours": {"Sr": "8 F at 2.40 to 2.69 Å", "Sb": "4 F (2 at 1.96, 1 at 2.07 and 1 at 2.08 Å) [SbF₄, all to one side, with angles of 78 to 149°]", "F1": "3 Sr (1 at 2.40, 1 at 2.46 and 1 at 2.53 Å)", "F2": "1 Sb at 2.07 Å and 2 Sr at 2.54 and 2.63 Å", "F3, F4 and F5": "1 Sb at 1.96 to 2.08 Å and 1 Sr at 2.49 to 2.69 Å"}, "shortest_distances_of_other_pairs_Å": {"Sr–Sb": 3.84, "Sb–Sb": 3.84, "Sr–Sr": 3.99}, "lowest_mixture_of_other_formulas": [{"formula": "SbF3", "space_group": "Ama2", "share_of_atoms": 0.571, "formation_energy_eV_per_atom": -2.482, "structure_is_from": "the Materials Project"}, {"formula": "SrF2", "space_group": "Fm-3m", "share_of_atoms": 0.429, "formation_energy_eV_per_atom": -4.24, "structure_is_from": "the Materials Project"}], "energy_above_that_mixture_meV_per_atom": 30}, "measured": ["Measured on SrSbF5 (Pbcm): volume 15.55 Å³/atom (diffraction)."], "structure": {"cell": {"a": 7.287, "b": 8.035, "c": 8.481, "beta": 112.2}, "sites": [["Sr", "4e", 0.0304, 0.344, 0.3284], ["Sb", "4e", 0.566, 0.0339, 0.3035], ["F", "4e", 0.0402, 0.1411, 0.1146], ["F", "4e", 0.1389, 0.5714, 0.1588], ["F", "4e", 0.337, 0.6312, 0.7784], ["F", "4e", 0.3999, 0.1121, 0.8684], ["F", "4e", 0.3015, 0.118, 0.5073]], "relaxed_in": "r²SCAN", "before_relaxation": {"source": "a calculated one from the Alexandria database", "space_group": "P2_1/c", "cell": {"a": 6.229, "b": 11.485, "c": 8.685, "beta": 108.78}, "sites": [["Sr", "4e", 0.0748, 0.2476, 0.3883], ["Sb", "4e", 0.4964, 0.0026, 0.2641], ["F", "4e", 0.1616, 0.1842, 0.1569], ["F", "4e", 0.1926, 0.5889, 0.1444], ["F", "4e", 0.2623, 0.6347, 0.7123], ["F", "4e", 0.3459, 0.0906, 0.8635], ["F", "4e", 0.3688, 0.0924, 0.5312]]}}, "notes_on_the_results": {"notes": ["DFT reaches this structure both by itself and after a learned potential has taken the relaxation's first steps. No distortion of lower symmetry was looked for, except any that an order of spins or orbitals brings, so the crystal may be unstable against one.", "The crystal's relaxation moved far from the starting structure.", "Through its 8 F, Sr shares edges with 3 Sr and 1 Sb, and corners with 2 Sr and 3 Sb. Through its 4 F, Sb shares an edge with 1 Sr, and corners with 3 Sr.", "The crystal lies 62 meV per atom above another structure of this formula, a measured one (COD 9007853) in space group Pbcm. That structure has a formation energy of −3.268 eV per atom and 15.5 Å³ per atom, and is listed with 28 atoms in its primitive cell. On its own mesh of k-points, that structure's gap is 5.3 eV in r²SCAN.", "No moments survive from a start with parallel spins.", "The band gap is direct, at the zone-boundary point k = (0.5, 0, 0). Here k is in the reciprocal axes of the conventional cell."]}, "run_times": {"relaxation_and_ground_state": ["The learned potential PET-MAD, first guess at the structure, which DFT may not use (28 atoms): 28 s on 4 vCPUs (AMD EPYC).", "r²SCAN single point, 3 runs (28 atoms): from 14 s (24 k-points, spin-polarised) to 26 s (90 k-points) on 16 vCPUs (Intel Xeon), summing to 57 s.", "r²SCAN single point (28 atoms, 16 k-points): 26 s on 4 vCPUs (Intel Xeon).", "r²SCAN relaxation, 3 runs (28 atoms): from 9 s (16 k-points, 2 steps) to 26 s (12 k-points, 14 steps) on 16 vCPUs (Intel Xeon), summing to 58 s.", "r²SCAN single point with band energies, 2 runs (28 atoms, 24 k-points): 33 s (bands at 33 k-points) and 34 s (bands at 74 k-points) on 16 vCPUs (Intel Xeon).", "r²SCAN+SOC single point with band energies (28 atoms, 16 k-points, bands at 12 k-points): 19 s on 16 vCPUs (AMD EPYC).", "Together these used 57 vCPU-minutes."]}}